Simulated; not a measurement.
{"material": "amorphous SiO₂/largely crystalline HfO₂ with an oxide layer of 50% In and 50% Na", "family": "dipole layers between amorphous silica and largely crystalline hafnia", "design": {"dopant": "Na", "codopant": "In", "share": 50}, "added_cations_1e14_per_cm2": {"In": 3.63, "Na": 3.63}, "method": "Learned potentials made this structure. NEP89 quenched the two films, and PET-MAD relaxed them, and then, with every mass set to 25 u, melted the middle of the stack at 5000 K, held it at 3200 K for 4.5 ps, cooled it to 1400 K in 9 ps and then to 100 K, and relaxed it. r²SCAN at 500 eV (PAW, Γ point, dipole correction) then relaxed it for up to 12 steps, towards 0.12 eV/Å. Atoms tagged 0 stayed where the potentials put them, and those tagged 2 moved as one body. The undoped stacks' and crystalline oxides' values were calculated beforehand in the DFT code, with the same PAW files. A threshold shift is the vacuum step of a blank, which is the same stack with a layer of HfO₂, less this stack's.", "check_against_measurements": "This method missed its check: for six elements, differences between mean shifts were 0.32 V off, where 0.25 was allowed and predicting no change gives 0.44. That supports a large change's direction, and not its size. The other quantities are unchecked. No measured shift was compared for In. No measured shift was compared for Na.", "limits": "There is no silicon channel, gate metal or fixed charge, and the layer was put at the interface by hand. The potentials have no explicit long-range electrostatics. PET-MAD's energies favour large dipoles more than r²SCAN's do, so it probably exaggerates differences between layers. The slab's free faces can set its gap. The melt's height is fixed by an assumed volume for each oxide, which the added thickness mostly repeats.", "note": "This is one small glass. Its step scatters from glass to glass by 0.6 to 1.2 V, depending on the layer, so only the mean of many is a prediction. A state's shares are as the DFT code divides it among the atoms, and another division would give other shares.", "zero_of_the_shifts": "The blank only adds HfO₂ to HfO₂, which should shift nothing, yet its vacuum step lies 0.26 ± 0.05 V from that of the stack with no layer, for an unknown cause. So the zero of these shifts is unsure by about that much, and those from the blank were mostly more negative than the measured ones.", "threshold_shift_of_all_cells_V": {"mean": -0.918, "standard_error": 0.085, "cells": 128, "mean_from_the_stack_with_no_layer": -0.653}, "r2SCAN": {"vacuum_step_hafnia_less_silica_eV": -0.409, "slab_gap_eV": 3.524, "highest_filled_state_shares": {"O": 0.95, "Si": 0.0, "Hf": 0.05, "In": 0.0, "Na": 0.0}, "lowest_empty_state_shares": {"O": 0.53, "Si": 0.04, "Hf": 0.13, "In": 0.26, "Na": 0.04}, "threshold_shift_V": -1.052, "largest_force_left_eV_per_angstrom": 0.294, "dopants": {"In": {"effective_coordination_number": 5.08, "oxygen_bond_angstrom": 2.164, "share_of_its_oxygens_on_Si": 0.42, "share_of_its_oxygens_on_Hf": 0.68}, "Na": {"effective_coordination_number": 3.7, "oxygen_bond_angstrom": 2.357, "share_of_its_oxygens_on_Si": 0.85, "share_of_its_oxygens_on_Hf": 0.31}}, "Si_O_Si_bridges": 39, "oxygens_on_one_Si": 17, "O_O_bonds": 0}, "structure_from_the_learned_potentials": {"cell_angstrom": [10.5, 10.5, 29.0], "elements": "O Si O O O O O O O O O O O Si Si Si O O Si Si O O O O Si Si O Si Si O Si O Si O O O O Si O Si Si O O O Si O O O O O Si O O O O O O O Si O Si O Si O O Si Si Si Si O O O Hf O O Hf Hf O O O O O O O O O O O O Hf O O O Hf O Hf O O O O O O Hf O Hf O O Hf Hf Hf O O Hf O O O Hf Hf O O O O Hf O Hf Hf O Hf O Hf O Hf O O Hf Hf O O O Hf O O O Hf O In Na O O O Na In O O Na Na O O In In", "tags": "0110011100010000110011011111000110010011100000101001011000011110001100111112112222211121222111121121222111221121222211221121212211222112221112121111111111111111", "positions_angstrom": [[9.02, 7.674, 6.351], [0.373, 0.118, 15.974], [4.58, 8.512, 11.408], [6.569, 7.898, 8.961], [5.704, 0.952, 8.002], [2.605, 5.178, 14.398], [8.282, 8.9, 11.056], [2.502, 1.962, 9.569], [7.184, 9.766, 6.413], [5.627, 4.313, 5.785], [6.888, 3.154, 7.669], [2.608, 3.126, 11.994], [9.786, 10.264, 6.31], [10.114, 6.482, 6.689], [3.222, 9.884, 6.631], [6.782, 3.162, 6.041], [8.656, 6.075, 12.202], [0.419, 4.981, 12.941], [4.653, 4.762, 7.05], [9.652, 3.538, 6.325], [5.64, 6.117, 10.642], [0.581, 6.532, 10.783], [3.261, 10.345, 8.183], [5.976, 2.386, 10.087], [4.59, 6.901, 11.65], [1.974, 6.2, 10.042], [2.446, 10.054, 10.604], [8.503, 10.014, 12.264], [9.175, 4.836, 8.947], [6.327, 1.685, 5.551], [5.993, 0.391, 6.478], [6.601, 10.272, 9.794], [3.745, 9.883, 11.654], [0.166, 2.249, 6.184], [3.303, 5.57, 6.626], [7.86, 9.567, 13.661], [5.41, 5.811, 8.016], [2.508, 6.942, 7.043], [4.833, 0.583, 11.534], [5.323, 2.233, 15.326], [7.587, 9.032, 9.586], [2.224, 7.022, 8.635], [3.272, 8.268, 6.55], [9.987, 6.098, 8.281], [8.67, 9.215, 6.841], [1.891, 0.118, 6.01], [5.192, 3.592, 14.492], [4.352, 3.371, 7.887], [7.613, 0.905, 11.814], [10.084, 5.055, 5.878], [0.534, 0.724, 6.713], [9.743, 4.42, 10.429], [1.067, 7.062, 6.331], [3.018, 9.887, 13.098], [3.968, 1.95, 16.255], [8.748, 9.251, 8.463], [8.274, 3.358, 5.469], [9.363, 3.619, 7.908], [5.638, 2.512, 8.475], [6.8, 2.134, 16.084], [6.274, 0.917, 10.854], [3.132, 6.427, 11.145], [10.039, 5.56, 11.66], [4.597, 10.316, 5.911], [0.81, 0.624, 8.342], [6.348, 6.304, 9.216], [2.373, 3.238, 10.495], [1.194, 5.897, 14.107], [2.168, 0.381, 9.232], [7.698, 5.417, 9.211], [10.126, 10.112, 12.504], [2.088, 4.575, 9.668], [8.803, 4.963, 19.375], [3.376, 8.331, 15.418], [7.015, 9.287, 19.876], [1.779, 0.803, 23.098], [1.675, 9.816, 19.288], [0.09, 9.096, 15.415], [3.528, 7.202, 23.53], [3.528, 10.009, 23.47], [7.027, 10.011, 23.478], [7.03, 1.952, 23.529], [3.529, 4.76, 23.476], [3.919, 9.85, 17.404], [7.089, 3.604, 19.877], [8.269, 6.638, 16.125], [8.769, 4.806, 21.522], [9.581, 1.042, 15.691], [8.777, 7.527, 21.714], [8.778, 0.805, 23.1], [5.277, 10.054, 21.517], [5.329, 3.767, 17.882], [1.727, 0.4, 15.022], [5.061, 9.856, 19.328], [8.819, 8.555, 17.903], [1.779, 6.054, 23.103], [5.319, 0.766, 14.556], [10.431, 3.587, 19.903], [8.768, 10.055, 21.516], [0.382, 5.949, 15.496], [7.026, 4.762, 23.484], [5.278, 4.806, 21.521], [5.28, 0.804, 23.102], [8.847, 3.604, 17.833], [7.028, 2.502, 18.153], [3.383, 8.79, 19.905], [3.528, 1.95, 23.528], [0.029, 3.39, 22.002], [8.902, 9.889, 19.419], [3.623, 7.741, 17.403], [1.776, 4.802, 21.52], [10.423, 5.925, 18.656], [3.53, 8.64, 21.999], [1.779, 2.275, 21.711], [5.279, 7.527, 21.717], [1.776, 10.05, 21.515], [1.091, 9.292, 13.59], [5.208, 5.159, 19.296], [0.026, 10.009, 23.468], [0.029, 7.202, 23.528], [3.135, 0.808, 19.408], [5.31, 7.972, 18.52], [0.029, 8.639, 21.998], [5.196, 6.536, 16.474], [7.029, 3.395, 22.005], [10.403, 2.148, 18.423], [7.03, 7.203, 23.531], [3.529, 3.391, 22.002], [5.586, 1.234, 18.686], [3.745, 10.242, 15.454], [0.03, 1.95, 23.527], [8.777, 6.056, 23.105], [5.281, 2.277, 21.716], [3.436, 5.979, 18.655], [7.027, 7.607, 17.293], [5.28, 6.055, 23.106], [8.779, 2.279, 21.714], [0.027, 4.76, 23.473], [6.561, 9.316, 16.391], [3.677, 2.333, 18.332], [7.12, 6.026, 18.902], [1.778, 7.524, 21.713], [0.035, 8.758, 19.938], [7.028, 8.644, 22.002], [1.661, 8.21, 17.816], [1.715, 4.903, 19.29], [6.924, 4.692, 11.918], [3.667, 3.69, 19.873], [0.101, 0.787, 19.794], [1.261, 7.396, 13.435], [7.856, 7.301, 13.903], [7.632, 0.187, 15.395], [0.843, 0.366, 17.495], [8.476, 1.081, 18.357], [9.077, 4.59, 15.711], [2.494, 2.934, 14.146], [1.74, 3.065, 18.0], [5.172, 6.454, 13.067], [4.542, 5.577, 14.818], [10.325, 7.347, 16.968]]}, "structure_after_r2SCAN": {"cell_angstrom": [10.5, 10.5, 29.0], "elements": "O Si O O O O O O O O O O O Si Si Si O O Si Si O O O O Si Si O Si Si O Si O Si O O O O Si O Si Si O O O Si O O O O O Si O O O O O O O Si O Si O Si O O Si Si Si Si O O O Hf O O Hf Hf O O O O O O O O O O O O Hf O O O Hf O Hf O O O O O O Hf O Hf O O Hf Hf Hf O O Hf O O O Hf Hf O O O O Hf O Hf Hf O Hf O Hf O Hf O O Hf Hf O O O Hf O O O Hf O In Na O O O Na In O O Na Na O O In In", "tags": "0110011100010000110011011111000110010011100000101001011000011110001100111112112222211121222111121121222111221121222211221121212211222112221112121111111111111111", "positions_angstrom": [[9.02, 7.674, 6.351], [0.023, 0.57, 15.5], [4.538, 8.546, 11.215], [6.569, 7.898, 8.961], [5.704, 0.952, 8.002], [2.203, 5.346, 14.558], [8.176, 8.894, 11.103], [2.508, 1.952, 9.607], [7.184, 9.766, 6.413], [5.627, 4.313, 5.785], [6.888, 3.154, 7.669], [2.631, 3.266, 11.975], [9.786, 10.264, 6.31], [10.114, 6.482, 6.689], [3.222, 9.884, 6.631], [6.782, 3.162, 6.041], [8.468, 5.972, 12.132], [0.217, 4.963, 12.954], [4.653, 4.762, 7.05], [9.652, 3.538, 6.325], [5.572, 6.12, 10.619], [0.475, 6.474, 10.755], [3.261, 10.345, 8.183], [5.982, 2.44, 10.068], [4.501, 6.961, 11.55], [1.886, 6.193, 10.023], [2.348, 9.995, 10.552], [8.437, 10.093, 12.256], [9.175, 4.836, 8.947], [6.327, 1.685, 5.551], [5.993, 0.391, 6.478], [6.672, 10.327, 9.723], [3.705, 9.903, 11.508], [0.166, 2.249, 6.184], [3.303, 5.57, 6.626], [7.718, 9.681, 13.632], [5.41, 5.811, 8.016], [2.508, 6.942, 7.043], [4.749, 0.598, 11.258], [4.987, 2.523, 14.71], [7.586, 9.034, 9.589], [2.224, 7.022, 8.635], [3.272, 8.268, 6.55], [9.987, 6.098, 8.281], [8.67, 9.215, 6.841], [1.891, 0.118, 6.01], [5.093, 3.95, 13.974], [4.352, 3.371, 7.887], [7.553, 0.966, 11.776], [10.084, 5.055, 5.878], [0.534, 0.724, 6.713], [9.715, 4.362, 10.408], [1.067, 7.062, 6.331], [3.013, 9.951, 12.952], [3.614, 2.244, 15.638], [8.748, 9.251, 8.463], [8.274, 3.358, 5.469], [9.363, 3.619, 7.908], [5.638, 2.512, 8.475], [6.364, 2.358, 15.614], [6.257, 0.947, 10.782], [3.032, 6.455, 11.131], [9.894, 5.514, 11.626], [4.597, 10.316, 5.911], [0.81, 0.624, 8.342], [6.348, 6.304, 9.216], [2.369, 3.269, 10.476], [0.834, 6.048, 14.079], [2.168, 0.381, 9.232], [7.698, 5.417, 9.211], [10.047, 10.203, 12.399], [2.052, 4.579, 9.612], [8.057, 5.44, 18.825], [2.599, 8.732, 15.09], [6.289, 9.749, 19.286], [0.994, 1.283, 22.531], [0.938, 10.335, 18.786], [-0.272, 9.488, 15.134], [2.743, 7.682, 22.963], [2.743, 10.489, 22.904], [6.242, 10.49, 22.912], [6.245, 2.432, 22.962], [2.744, 5.239, 22.909], [3.201, 10.308, 16.996], [6.277, 4.127, 19.301], [7.609, 7.08, 15.79], [7.984, 5.286, 20.955], [9.195, 1.495, 15.318], [7.992, 8.007, 21.148], [7.993, 1.285, 22.534], [4.492, 10.534, 20.95], [4.612, 4.245, 17.219], [1.35, 0.788, 14.559], [4.307, 10.369, 18.828], [7.966, 9.409, 17.038], [0.994, 6.534, 22.536], [4.986, 1.158, 13.866], [9.69, 4.042, 19.312], [7.983, 10.534, 20.95], [-0.14, 6.251, 15.34], [6.242, 5.241, 22.917], [4.493, 5.285, 20.955], [4.495, 1.284, 22.535], [8.113, 4.101, 17.274], [6.303, 2.99, 17.588], [2.617, 9.252, 19.358], [2.743, 2.43, 22.962], [-0.756, 3.87, 21.436], [8.142, 10.424, 18.869], [2.811, 8.207, 17.061], [0.991, 5.281, 20.953], [9.639, 6.47, 18.214], [2.746, 9.119, 21.433], [0.994, 2.755, 21.144], [4.494, 8.007, 21.15], [0.991, 10.53, 20.948], [1.053, 9.37, 13.529], [4.479, 5.591, 18.714], [-0.759, 10.489, 22.901], [-0.756, 7.682, 22.962], [2.468, 1.307, 18.939], [4.568, 8.457, 18.08], [-0.756, 9.118, 21.432], [4.564, 6.928, 16.201], [6.244, 3.875, 21.439], [9.691, 2.608, 17.79], [6.245, 7.683, 22.964], [2.744, 3.87, 21.435], [4.899, 1.709, 18.156], [3.697, 10.514, 15.056], [-0.755, 2.43, 22.961], [7.992, 6.536, 22.539], [4.496, 2.757, 21.15], [2.671, 6.421, 18.191], [6.212, 8.034, 16.841], [4.495, 6.535, 22.54], [7.994, 2.758, 21.148], [-0.758, 5.24, 22.907], [5.539, 9.72, 15.708], [2.969, 2.744, 17.728], [6.402, 6.565, 18.412], [0.994, 8.004, 21.146], [-0.794, 9.256, 19.341], [6.243, 9.124, 21.436], [0.892, 8.672, 17.446], [0.939, 5.353, 18.708], [6.558, 4.592, 12.09], [2.99, 4.097, 19.265], [-0.672, 1.288, 19.212], [0.932, 7.454, 13.273], [7.346, 7.468, 13.423], [7.354, 0.342, 15.327], [0.412, 0.914, 17.034], [7.76, 1.593, 17.801], [8.47, 5.042, 15.183], [1.738, 3.079, 13.949], [1.05, 3.549, 17.399], [5.007, 6.674, 13.029], [4.18, 5.685, 14.655], [9.584, 7.862, 16.52]]}, "run_times": ["melt and quench of 2 cells with the learned potential PET-MAD, 64 runs (160 atoms): 1,886 to 6,805 s each on 4 vCPUs (AMD EPYC, Intel Xeon).", "r²SCAN relaxation, 128 runs (160 atoms): 115 to 591 s each on 16 vCPUs (AMD EPYC, Intel Xeon).", "HSE06 single point, 4 runs (160 atoms): 429 to 851 s each on 16 vCPUs (AMD EPYC, Intel Xeon)."]}